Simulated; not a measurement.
{"series": "Loss of a proton from Mn(II) with 1 × 1-hydroxyethane-1,1-diphosphonate, at a net charge of q", "what_changes": "the net charge q, by protons", "about": "These values are gathered from the members' own records, and the series may have further members that aren't given here. A pair of members is compared in the methods that have both. The methods disagree on it if two put it in opposite orders, each by more than any stated margin, and it's otherwise too close to tell if one is within that margin. Signs are counted likewise. A percentage is null where the mean size is within the margin. Agreement between methods doesn't show that they're right.", "quantities": [{"quantity": "pKa, with 12 outer waters", "methods_and_checks": ["Single points in def2-TZVPD and SMD water, with any CCSD(T) in a local approximation (DLPNO) and near its basis limit, on B3LYP-D4's structures and vibrations of the lowest forms that a learned potential proposed, at 25 °C. Any CCSD(T) has ωB97M-V's outer waters. All methods share their arrangements, which scatter by about 6 kJ/mol a solute, so small differences between members may be chance. Against 183 pKa values of complexes and oxoacids that were measured, or follow from measured constants, ωB97M-V's values with 12 outer waters were 1.6 powers of ten off on average (26% of their mean size), with a mean error of −0.3. The other methods' average misses were: PBE0-D3(BJ) 2.2, r²SCAN-D4 2.6, CCSD(T) 2.1 (on 81). Between like-charged cases that differ only in the ion or the ligand, the 1548 changes were off by 55% of their measured mean size, and 90% of the 1221 of a power of ten or more had the right sign. Within one oxidation state, the 563 changes were off by 80% of their measured mean size, and 85% of the 362 of a power of ten or more had the right sign. The check of ωB97M-V, whose marks were 2 powers of ten, 50% and 85%, was missed. "], "members": [{"member": "q = +1", "note": "[Mn(C₂H₇O₇P₂)(H₂O)₄]⁺ ⇌ [Mn(C₂H₆O₇P₂)(H₂O)₄] + H⁺. Its record lists a doubt.", "ωB97M-V": 0.2, "PBE0-D3(BJ)": 0.4, "r²SCAN-D4": -0.4}, {"member": "q = 0", "note": "[Mn(C₂H₆O₇P₂)(H₂O)₄] ⇌ [Mn(C₂H₅O₇P₂)(H₂O)₄]⁻ + H⁺.", "ωB97M-V": 6.1, "PBE0-D3(BJ)": 4.8, "r²SCAN-D4": 4.5}, {"member": "q = −1", "note": "[Mn(C₂H₅O₇P₂)(H₂O)₄]⁻ ⇌ [Mn(C₂H₄O₇P₂)(H₂O)₄]²⁻ + H⁺.", "ωB97M-V": 4.2, "PBE0-D3(BJ)": 3.7, "r²SCAN-D4": 2.8}], "agreement": {"margin": 0.5, "all methods": {"on_each_member's_sign": {"agree": 2, "disagree": 0, "too_close_to_tell": 1}, "on_each_pair's_order": {"agree": 3, "disagree": 0}}, "PBE0-D3(BJ) against ωB97M-V": {"on_each_member's_sign": {"agree": 2, "disagree": 0, "too_close_to_tell": 1}, "on_each_pair's_order": {"agree": 3, "disagree": 0}, "mean_difference": -0.533, "mean_absolute_difference_as_percent_of_the_mean_size": 19.0, "mean_absolute_difference_in_changes_between_members_as_percent_of_their_mean_size": 25.4}, "r²SCAN-D4 against ωB97M-V": {"on_each_member's_sign": {"agree": 2, "disagree": 0, "too_close_to_tell": 1}, "on_each_pair's_order": {"agree": 3, "disagree": 0}, "mean_difference": -1.2, "mean_absolute_difference_as_percent_of_the_mean_size": 34.3, "mean_absolute_difference_in_changes_between_members_as_percent_of_their_mean_size": 16.9}}}, {"quantity": "pKa, with no outer waters", "methods_and_checks": ["Single points in def2-TZVPD and SMD water, with any CCSD(T) in a local approximation (DLPNO) and near its basis limit, on B3LYP-D4's structures and vibrations of the lowest forms that a learned potential proposed, at 25 °C. Each species' form was chosen by ωB97M-V, allowing for outer waters, and so needn't be its lowest without them, or in another method. Against 184 pKa values of complexes and oxoacids that were measured, or follow from measured constants, ωB97M-V's values with no outer waters were 3.7 powers of ten off on average (61% of their mean size), with a mean error of −1.6. The other methods' average misses were: PBE0-D3(BJ) 3.7, r²SCAN-D4 3.6, LC-ωPBE-D3(BJ) 3.8, CCSD(T) 4.3 (on 98). Between like-charged cases that differ only in the ion or the ligand, the 1583 changes were off by 91% of their measured mean size, and 87% of the 1256 of a power of ten or more had the right sign. Within one oxidation state, the 564 changes were off by 118% of their measured mean size, and 85% of the 363 of a power of ten or more had the right sign. The check of ωB97M-V, whose marks were 2 powers of ten, 50% and 85%, was missed. "], "members": [{"member": "q = +1", "note": "[Mn(C₂H₇O₇P₂)(H₂O)₄]⁺ ⇌ [Mn(C₂H₆O₇P₂)(H₂O)₄] + H⁺. Its record lists a doubt.", "ωB97M-V": -3.3, "PBE0-D3(BJ)": -0.5, "r²SCAN-D4": -2.1, "LC-ωPBE-D3(BJ)": -0.4}, {"member": "q = 0", "note": "[Mn(C₂H₆O₇P₂)(H₂O)₄] ⇌ [Mn(C₂H₅O₇P₂)(H₂O)₄]⁻ + H⁺.", "ωB97M-V": 6.1, "PBE0-D3(BJ)": 8.7, "r²SCAN-D4": 7.4, "LC-ωPBE-D3(BJ)": 8.7}, {"member": "q = −1", "note": "[Mn(C₂H₅O₇P₂)(H₂O)₄]⁻ ⇌ [Mn(C₂H₄O₇P₂)(H₂O)₄]²⁻ + H⁺.", "ωB97M-V": 8.2, "PBE0-D3(BJ)": 11.0, "r²SCAN-D4": 9.4, "LC-ωPBE-D3(BJ)": 10.8}], "agreement": {"margin": 0.5, "all methods": {"on_each_member's_sign": {"agree": 2, "disagree": 0, "too_close_to_tell": 1}, "on_each_pair's_order": {"agree": 3, "disagree": 0}}, "PBE0-D3(BJ) against ωB97M-V": {"on_each_member's_sign": {"agree": 2, "disagree": 0, "too_close_to_tell": 1}, "on_each_pair's_order": {"agree": 3, "disagree": 0}, "mean_difference": 2.73, "mean_absolute_difference_as_percent_of_the_mean_size": 46.6, "mean_absolute_difference_in_changes_between_members_as_percent_of_their_mean_size": 1.7}, "r²SCAN-D4 against ωB97M-V": {"on_each_member's_sign": {"agree": 3, "disagree": 0}, "on_each_pair's_order": {"agree": 3, "disagree": 0}, "mean_difference": 1.23, "mean_absolute_difference_as_percent_of_the_mean_size": 21.0, "mean_absolute_difference_in_changes_between_members_as_percent_of_their_mean_size": 0.9}, "LC-ωPBE-D3(BJ) against ωB97M-V": {"on_each_member's_sign": {"agree": 2, "disagree": 0, "too_close_to_tell": 1}, "on_each_pair's_order": {"agree": 3, "disagree": 0}, "mean_difference": 2.7, "mean_absolute_difference_as_percent_of_the_mean_size": 46.0, "mean_absolute_difference_in_changes_between_members_as_percent_of_their_mean_size": 2.6}}}]}